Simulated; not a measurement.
{"formula": "Sc2Pt4GaSi", "space_group": "Amm2", "property": "relaxed structure and formation energy", "method": {"name": "r²SCAN", "program": "our DFT code", "known_error": "On alloys and other crystals with few anions or none in our tests, it missed measured formation enthalpies by 0.05 eV per atom and volumes by 1.5% on average. Its competing phases and elements may have used any of our builds. Put on one zero, their energies agreed within 0.13 meV per atom in nine of ten, but about one magnetic run in fifty ended in another state."}, "notes": ["A learned potential took the relaxation's first steps, and DFT finished it. No distortion of lower symmetry was looked for, except any that an order of spins or orbitals brings, so the crystal may be unstable against one.", "The values with spin–orbit coupling rest on a further run, with no atom moved. All the others leave it out. In our tests on six compounds, our DFT code and VASP differed by 0.01 eV per atom on average in the coupling's effect on the formation energy.", "The hull is built from a list of measured and predicted phases of these elements, in the same method. Most of those were relaxed by a learned potential and then loosely by DFT, which in a few left the potential's cell as it was.", "In our tests the cohesive energies of 22 transition metals missed by 0.4 eV per atom on average, and a compound carries its elements' errors in proportion.", "The states at the Fermi level are averaged over about 0.1 eV.", "A label such as Sc1 counts that element's sites, in the structure's order.", "The formation energy is relative to hcp Sc (ferromagnetic in r²SCAN, unlike the real metal; the moments lower that metal by about 40 meV per Sc atom), fcc Pt, α-Ga and diamond Si.", "Our list of phases has no other structure of this formula, so none was compared."], "structure": {"cell": {"a": 7.144, "b": 3.545, "c": 10.216}, "sites": [["Sc", "2a", 0, 0, 0], ["Sc", "2b", 0.5, 0, 0.0819], ["Pt", "4c", 0.2086, 0, 0.6717], ["Pt", "4c", 0.3044, 0, 0.4049], ["Ga", "2a", 0, 0, 0.2789], ["Si", "2b", 0.5, 0, 0.8026]], "relaxed_in": "r²SCAN", "before_relaxation": {"source": "a calculated one from the Open Quantum Materials Database", "space_group": "Amm2", "cell": {"a": 7.191, "b": 3.57, "c": 10.263}, "sites": [["Sc", "2a", 0, 0, 0], ["Sc", "2b", 0.5, 0, 0.0844], ["Pt", "4c", 0.2094, 0, 0.6724], ["Pt", "4c", 0.3042, 0, 0.4067], ["Ga", "2a", 0, 0, 0.2794], ["Si", "2b", 0.5, 0, 0.8046]]}}, "values": {"formation_energy_eV_per_atom": -1.159, "energy_above_hull_meV_per_atom": 6, "cohesive_energy_eV_per_atom": 5.95, "band_gap_eV": 0.0, "states_at_fermi_level_per_eV_per_atom": 0.26, "unenhanced_sommerfeld_coefficient_mJ_per_K2_per_mol_of_atoms": 0.62, "density_g_per_cm3": 12.43, "volume_Å3_per_atom": 16.17, "magnetic_order": "none", "formation_energy_with_spin_orbit_eV_per_atom": -1.134, "band_gap_with_spin_orbit_eV": 0.0, "states_at_fermi_level_with_spin_orbit_per_eV_per_atom": 0.26, "dimensions_of_bonding": 3, "is_polar": true, "nearest_neighbours_Å": {"Pt–Si": 2.47, "Pt–Ga": 2.53, "Sc–Ga": 2.85, "Sc–Si": 2.85}, "neighbours": {"Sc1": "3 Ga (1 at 2.85 and 2 at 2.87 Å), 8 Pt (4 at 2.91 and 4 at 2.97 Å) and 4 Sc (2 at 3.54 and 2 at 3.67 Å)", "Sc2": "3 Si (1 at 2.85 and 2 at 2.87 Å), 8 Pt (4 at 2.88 and 4 at 2.89 Å) and 4 Sc (2 at 3.54 and 2 at 3.67 Å) [2 more Pt at 3.58 Å]", "Pt1": "1 Si at 2.47 Å, 2 Ga at 2.56 Å, 4 Pt (1 at 2.81, 1 at 2.98 and 2 at 3.05 Å) and 4 Sc (2 at 2.88 and 2 at 2.91 Å)", "Pt2": "2 Si at 2.49 Å, 1 Ga at 2.53 Å, 4 Pt (1 at 2.79, 1 at 2.81 and 2 at 3.05 Å) and 4 Sc (2 at 2.89 and 2 at 2.97 Å)", "Ga": "6 Pt (2 at 2.53 and 4 at 2.56 Å) and 3 Sc (1 at 2.85 and 2 at 2.87 Å)", "Si": "6 Pt (2 at 2.47 and 4 at 2.49 Å) and 3 Sc (1 at 2.85 and 2 at 2.87 Å)"}, "shortest_distances_of_other_pairs_Å": {"Ga–Ga": 3.54, "Si–Si": 3.54, "Ga–Si": 3.99}, "lowest_mixture_of_other_formulas": [{"formula": "Sc4Pt7Si2", "space_group": "Pbam", "share_of_atoms": 0.348, "formation_energy_eV_per_atom": -1.259, "structure_is_from": "the Materials Project"}, {"formula": "ScPt2Si", "space_group": "Cmcm", "share_of_atoms": 0.286, "formation_energy_eV_per_atom": -1.214, "structure_is_from": "the Materials Project"}, {"formula": "ScPt3Ga2", "space_group": "P6_3/mmc", "share_of_atoms": 0.214, "formation_energy_eV_per_atom": -1.0, "structure_is_by_analogy": true}, {"formula": "Sc4Pt7Ga6", "space_group": "Im-3m", "share_of_atoms": 0.152, "formation_energy_eV_per_atom": -1.093, "structure_is_from": "Alexandria"}], "energy_above_that_mixture_meV_per_atom": 6}, "notes_on_the_results": {"notes": ["No lower state came from starting with parallel spins."]}, "run_times": {"relaxation_and_ground_state": ["The learned potential PET-MAD, first guess at the structure, which DFT may not use (8 atoms): 16 s on 4 vCPUs (AMD EPYC).", "Our DFT code, r²SCAN single point, 5 runs (8 atoms): from 15 s (240 k-points, light settings) to 31 s (750 k-points) on 4 vCPUs (AMD EPYC), summing to 1.9 min.", "Our DFT code, r²SCAN relaxation, 2 runs (8 atoms): 10 s (288 k-points, 7 steps) and 16 s (750 k-points, 5 steps) on 16 vCPUs (AMD EPYC).", "Our DFT code, r²SCAN single point with band energies (8 atoms, 400 k-points, bands at 301 k-points): 15 s on 16 vCPUs (AMD EPYC).", "Our DFT code, r²SCAN single point with density of states (8 atoms, 144 k-points, 1,152-point k-mesh for the density of states): 26 s on 4 vCPUs (AMD EPYC).", "Our DFT code, r²SCAN+SOC single point with density of states (8 atoms, 144 k-points, 1,152-point k-mesh for the density of states): 25 s on 16 vCPUs (AMD EPYC).", "Together these used 28 vCPU-minutes."]}}